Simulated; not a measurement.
{"formula": "ScMgAg", "space_group": "Pnma", "property": "optical response and colour of a metal", "method": {"name": "r²SCAN", "program": "dft", "known_error": "In our tests on 21 metals, its reflectance near 633 nm missed the measured one by 4 percentage points in the median, but by 19 to 28 in copper, TiN and AuAl₂, and in an earlier test by 38 in VN."}, "notes": ["The spectrum is that of independent particles, without local fields or spin–orbit coupling. The free electrons' damping isn't calculated, but taken as 0.1 eV. The transitions between bands are smeared by 0.1 eV, and their lifetimes, which would smooth peaks and dips, are left out.", "A reflectance is a flat surface's at normal incidence, and the colour is that of its mirror reflection in daylight. They and ε are means over polarisations. The film is free-standing and has that mean ε, and the sunlight is AM1.5G. The sphere is far smaller than the wavelength, and a value for a range is a mean over photon energy.", "r²SCAN puts the filled d bands of Ag too high, so any transitions from them begin too low, in a true metal by some tenths of an eV.", "The lowest plasmon is taken as the first energy at which ε₁ rises through zero with an ε₂ under 2, or under 5 if that zero is sharp. The strongest peak of energy loss can lie far higher. Over 8 eV ε₁ often grazes zero, so the plasmon can be many eV wide, and another zero could have counted. Its energy hasn't been tested against measurement."], "values": {"unscreened_plasma_energy_of_free_electrons_eV": 3.16, "least_unscreened_plasma_energy_over_polarisations_eV": 2.65, "polarisation_of_plasmon_and_onset": "along b", "lowest_plasmon_eV": 11.58, "interband_onset_eV": null, "reflectance_percent": {"450 nm": 49, "550 nm": 58, "633 nm": 67, "650 nm": 68}, "permittivity_at_633_nm": {"ε1": -10, "ε2": 11}, "interband_ε2": {"0.5 eV": 96, "0.75 eV": 63, "1 eV": 46, "1.25 eV": 32, "1.5 eV": 21, "2 eV": 10, "3 eV": 6.4, "5 eV": 6.5}, "plasmonic_quality_−ε1/ε2_at_633_nm": 0.94, "colour_CIELAB": {"L*": 82, "a*": 1, "b*": 10, "C*": 10}, "sunlight_absorbed_by_an_opaque_piece_percent": 34, "daylight_through_a_10_nm_film_percent": 39, "width_of_hyperbolic_range_eV": 0.0, "absorption_of_a_small_sphere_in_water_um2_per_um3": {"400 to 700 nm": 30, "700 to 1350 nm": 4.5}, "mean_interband_ε2_from_800_to_2500_nm": 48}, "structure": {"cell": {"a": 6.526, "b": 4.552, "c": 8.367}, "sites": [["Sc", "4c", 0.0389, 0.25, 0.1851], ["Mg", "4c", 0.1512, 0.25, 0.555], ["Ag", "4c", 0.2375, 0.25, 0.875]], "relaxed_in": "r²SCAN", "starting_structure": "a calculated one from the Alexandria database"}, "ground_state": {"method": "r²SCAN", "program": "dft", "energy_above_hull_meV_per_atom": 24, "magnetic_order": "none"}, "notes_on_the_results": {"notes": ["The free electrons' plasma energy is 3.16 eV (3.3 along a, 3.4 along b and 2.6 along c). The plasmon is given for light polarised along b, where the crystal conducts best. That polarisation's ε₁ first rises through zero at 2.85 eV, but with an ε₂ of 6.6 that is too damped to count as a plasmon. The lowest zero that is sharp, or has little loss, is the plasmon at 11.58 eV.", "Up to 8 eV, the mean ε₂ of the transitions between bands has a local peak of 7.8 at 4.6 eV. For light polarised along b, the ε₂ of the transitions between bands is already over 1 at 0.3 eV, the lowest energy that is looked at, so no onset is given. A clear window, in which it stays under 1 just above the plasmon, is looked for only where the plasmon lies under 5 eV.", "At 633 nm, by axis, ε is −9.3 + 13i along a, −6.2 + 8.4i along b and −14 + 10i along c. Depending on the polarisation, it reflects 64% along a, 59% along b and 76% along c, a contrast of 17 points.", "The absorption of a small sphere of it in water has no strong, clear peak between 0.5 and 5 eV, but rises to 76 μm² per μm³ by 5 eV. The sphere's plasmon needs ε₁ near −3.5 and a small ε₂.", "From 2.85 eV to 3.70 eV, ε₁ is negative for one polarisation and positive for another, and that is the widest of several such stretches. But to count as hyperbolic it has to be larger in size than ε₂ in both, and no such range is 0.05 eV wide. Within that stretch it comes nearest at 3.63 eV, where ε is −0.54 + 5.6i along a, 0.63 + 6.6i along b and 0.47 + 7.2i along c.", "The remaining notes are on the crystal's structure and ground state.", "Another structure of this formula, one built by analogy with a form of YMgAg, in space group P-62m, lies 17 meV per atom below the crystal."]}, "run_times": {"this_property": ["r²SCAN single point with independent-particle optics (12 atoms, 240 k-points, 120-point k-mesh for the optics, 175 bands, k·p interpolation between the k-points): 3.3 min on 4 vCPUs (Intel Xeon)."]}}